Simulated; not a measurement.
{"formula": "HfCl4", "space_group": "P2/c", "property": "spin–orbit splittings at the band edges", "method": {"name": "r²SCAN with spin–orbit coupling", "program": "dft", "known_error": "In our tests on 11 semiconductors with no atom heavier than tellurium, r²SCAN's split-off energies were typically 5% under the measured ones (in Carrier and Wei, arXiv:cond-mat/0403409), while its gaps are usually too narrow, and its spin splittings have had only one test against measurement (Sakano et al., arXiv:1205.3005)."}, "notes": ["The bands, and so the gap, were made self-consistent with spin–orbit coupling, with no atom moved.", "The crystal has an inversion, which with time reversal keeps every level twofold, so no band's spins are split.", "Coordinates of k are in the reciprocal axes of the conventional cell.", "The remaining notes are on the crystal's structure and ground state.", "The gap of a halide in r²SCAN+rVV10 is typically 25 to 35% too narrow, by our tests."], "structure": {"cell": {"a": 6.282, "b": 7.313, "c": 6.172, "beta": 108.92}, "sites": [["Hf", "2e", 0, 0.1646, 0.25], ["Cl", "4g", 0.2292, 0.1094, 0.9966], ["Cl", "4g", 0.2557, 0.3661, 0.4829]], "relaxed_in": "r²SCAN+rVV10", "starting_structure": "a measured one from the Crystallography Open Database"}, "values": {"r²SCAN_gap_without_the_coupling_eV": 4.33, "r²SCAN_gap_with_the_coupling_eV": 4.29, "valence_top_at": "Γ", "conduction_bottom_at": "near k = (0.36, 0, −0.47)", "valence_spin_splitting_meV": 0, "valence_spin_splitting_coefficient_α_eV_Å": 0, "conduction_spin_splitting_meV": 0, "conduction_spin_splitting_coefficient_α_eV_Å": 0}, "ground_state": {"method": "r²SCAN+rVV10", "program": "dft", "energy_above_hull_meV_per_atom": 0, "magnetic_order": "none"}, "notes_on_the_results": {"notes": ["Without the coupling, neither edge is a threefold level that lies clear of the other bands, so no split-off energy is given."]}, "run_times": {"this_property": ["r²SCAN single point, 2 runs (10 atoms): 7 s (40 k-points) and 15 s (144 k-points) on 4 vCPUs (AMD EPYC).", "r²SCAN single point with band energies (10 atoms, 40 k-points, bands at 86 k-points): 8 s on 16 vCPUs (AMD EPYC).", "r²SCAN single point with band energies, 2 runs (10 atoms, 40 k-points): 18 s (bands at 26 k-points) and 18 s (bands at 39 k-points) on 4 vCPUs (AMD EPYC).", "r²SCAN+SOC single point with band energies (10 atoms, 40 k-points, with a search for the band edges over many further k-points): 12 s on 16 vCPUs (AMD EPYC).", "Together these used 9.2 vCPU-minutes."]}}